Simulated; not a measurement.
{"material": "amorphous SiO₂/largely crystalline HfO₂ with an oxide layer of 75% Pr and 25% Zr", "family": "dipole layers between amorphous silica and largely crystalline hafnia", "design": {"dopant": "Zr", "codopant": "Pr", "share": 75}, "added_cations_1e14_per_cm2": {"Pr": 5.44, "Zr": 1.81}, "method": "Learned potentials made this structure. NEP89 quenched the two films, and PET-MAD relaxed them, and then, with every mass set to 25 u, melted the middle of the stack at 5000 K, held it at 3200 K for 4.5 ps, cooled it to 1400 K in 9 ps and then to 100 K, and relaxed it. r²SCAN in our DFT code at 500 eV (PAW, Γ point, dipole correction) then relaxed it for up to 12 steps, towards 0.12 eV/Å. Atoms tagged 0 stayed where the potentials put them, and those tagged 2 moved as one body. The undoped stacks' and crystalline oxides' values were calculated beforehand in our DFT code, with the same PAW files. A threshold shift is the vacuum step of a blank, which is the same stack with a layer of HfO₂, less this stack's. The learned potential is poor for open 4f shells, so it melted La in place of Pr, and only the DFT relaxation tells the two apart. There Pr is trivalent, with its 4f electrons held in the core, so their levels are left out of the gap.", "check_against_measurements": "This method missed its check: for six elements, differences between mean shifts were 0.32 V off, where 0.25 was allowed and predicting no change gives 0.44. That supports a large change's direction, and not its size. The other quantities are unchecked. No measured shift was compared for Pr. No measured shift was compared for Zr.", "limits": "There is no silicon channel, gate metal or fixed charge, and the layer was put at the interface by hand. The potentials have no explicit long-range electrostatics. PET-MAD's energies favour large dipoles more than r²SCAN's do, so it probably exaggerates differences between layers. The slab's free faces can set its gap. The melt's height is fixed by an assumed volume for each oxide, which the added thickness mostly repeats.", "note": "This is one small glass. Its step scatters from glass to glass by 0.6 to 1.2 V, depending on the layer, so only the mean of many is a prediction. A state's shares are as our DFT code divides it among the atoms, and another division would give other shares.", "caution": "Some of these results are doubtful; see the notes after them.", "zero_of_the_shifts": "The blank only adds HfO₂ to HfO₂, which should shift nothing, yet its vacuum step lies 0.26 ± 0.05 V from that of the stack with no layer, for an unknown cause. So the zero of these shifts is unsure by about that much, and those from the blank were mostly more negative than the measured ones.", "threshold_shift_of_all_cells_V": {"mean": -0.411, "standard_error": 0.062, "cells": 128, "mean_from_the_stack_with_no_layer": -0.146}, "r2SCAN": {"vacuum_step_hafnia_less_silica_eV": 0.21, "slab_gap_eV": 4.252, "highest_filled_state_shares": {"Si": 0.0, "O": 0.94, "Hf": 0.06, "Zr": 0.0, "Pr": 0.0}, "lowest_empty_state_shares": {"Si": 0.01, "O": 0.42, "Hf": 0.53, "Zr": 0.01, "Pr": 0.03}, "threshold_shift_V": -0.607, "largest_force_left_eV_per_angstrom": 0.102, "dopants": {"Pr": {"effective_coordination_number": 5.95, "oxygen_bond_angstrom": 2.422, "share_of_its_oxygens_on_Si": 0.42, "share_of_its_oxygens_on_Hf": 0.46}, "Zr": {"effective_coordination_number": 4.99, "oxygen_bond_angstrom": 2.058, "share_of_its_oxygens_on_Si": 0.27, "share_of_its_oxygens_on_Hf": 0.45}}, "Si_O_Si_bridges": 42, "oxygens_on_one_Si": 12, "O_O_bonds": 0}, "structure_from_the_learned_potentials": {"cell_angstrom": [10.5, 10.5, 30.0], "elements": "Si O O Si Si Si Si O O Si Si O Si O O O O O O Si O O Si O O O O Si O Si O Si O O O O O O Si O O O Si O Si O Si Si O Si O Si Si O O Si O O O O O O O Si O Si O O O O O O O O O O Hf O O O O O O Hf Hf O Hf Hf Hf Hf O Hf O O Hf Hf Hf O O O O O O Hf Hf O O O O O O O Hf O O Hf O O O O O Hf O Hf O O O O O O O Hf O Hf O Hf Hf O O O Hf O Hf Hf O O Zr O Pr O O O O O O O Pr Pr Pr O O Pr O Zr Pr", "tags": "111001111100101010001101100110101000101010111000011100101001101101110101111211211211111112111211211121221121112122111221211122121221121121112211111111111111111111111", "positions_angstrom": [[4.645, 6.608, 15.86], [5.109, 3.772, 12.67], [5.456, 7.986, 16.011], [3.596, 3.694, 6.414], [5.059, 10.08, 8.234], [7.86, 6.006, 14.441], [5.407, 5.407, 12.976], [10.255, 9.388, 11.978], [9.284, 9.77, 14.499], [1.989, 6.163, 12.406], [6.963, 6.134, 8.001], [6.933, 4.547, 8.292], [0.655, 10.192, 10.869], [4.485, 0.013, 5.024], [5.702, 6.572, 11.865], [4.47, 0.942, 7.538], [2.06, 9.403, 10.64], [0.477, 1.61, 7.681], [4.698, 9.013, 7.086], [1.615, 8.083, 6.873], [4.888, 6.05, 14.346], [10.152, 5.669, 9.175], [4.222, 6.594, 6.367], [3.418, 5.322, 12.354], [8.084, 3.678, 10.521], [10.227, 4.294, 7.023], [6.672, 10.283, 8.4], [3.665, 9.125, 10.747], [2.397, 2.866, 12.882], [5.058, 1.201, 6.02], [0.707, 5.176, 16.195], [3.952, 9.093, 5.622], [10.185, 10.385, 9.556], [4.401, 7.62, 5.086], [2.312, 8.982, 5.664], [0.42, 6.954, 6.8], [7.848, 7.564, 14.111], [8.428, 6.353, 7.299], [4.529, 3.658, 9.461], [5.656, 6.439, 7.109], [1.005, 1.184, 11.382], [4.059, 3.789, 7.962], [0.874, 2.496, 12.302], [3.466, 3.163, 10.597], [7.28, 3.277, 9.227], [4.502, 2.638, 5.57], [7.608, 0.792, 7.502], [0.862, 3.185, 7.498], [8.03, 2.126, 8.373], [5.298, 6.636, 10.295], [2.068, 7.661, 12.941], [0.664, 4.724, 10.062], [9.959, 5.845, 7.539], [2.048, 3.235, 6.398], [0.15, 7.167, 14.92], [10.395, 0.1, 7.935], [6.631, 6.989, 9.393], [1.39, 3.783, 8.925], [3.802, 5.15, 5.766], [4.36, 10.064, 9.643], [4.438, 9.411, 12.124], [8.996, 0.065, 7.072], [0.268, 3.678, 11.285], [3.565, 3.67, 12.119], [0.916, 9.347, 7.674], [0.2, 5.56, 14.704], [5.803, 2.689, 9.635], [4.031, 7.625, 10.19], [6.688, 1.162, 6.185], [1.458, 5.888, 10.896], [2.917, 7.122, 7.282], [4.82, 5.173, 9.91], [3.973, 0.34, 20.961], [1.479, 3.354, 20.159], [1.445, 0.563, 18.211], [6.75, 0.236, 24.976], [6.785, 4.027, 16.782], [9.453, 2.33, 19.952], [8.68, 6.012, 23.336], [2.099, 8.258, 18.247], [6.994, 5.15, 13.368], [9.944, 3.972, 22.595], [1.953, 10.383, 13.932], [7.925, 3.661, 19.65], [1.392, 7.237, 16.695], [7.285, 3.1, 15.183], [8.23, 0.746, 19.146], [5.838, 6.512, 20.067], [0.201, 2.328, 21.594], [5.278, 5.812, 23.846], [0.541, 5.971, 20.011], [5.617, 2.144, 21.938], [6.405, 8.333, 20.992], [3.59, 9.403, 23.804], [5.146, 9.515, 19.93], [10.3, 5.908, 22.027], [7.616, 7.59, 22.63], [3.862, 5.45, 20.198], [0.147, 2.615, 16.784], [9.209, 10.414, 17.577], [6.662, 4.813, 24.82], [6.18, 4.624, 19.01], [0.382, 7.513, 23.1], [5.51, 9.854, 23.786], [2.39, 7.074, 19.829], [6.164, 6.066, 22.032], [7.424, 2.678, 22.887], [9.134, 7.556, 21.159], [1.433, 0.785, 20.875], [10.357, 2.341, 13.535], [2.002, 2.475, 22.721], [3.405, 7.852, 21.406], [2.754, 0.547, 22.549], [6.076, 7.882, 23.956], [6.87, 0.044, 15.934], [9.154, 6.558, 19.282], [4.12, 2.883, 20.348], [6.395, 0.268, 22.169], [4.636, 4.099, 22.823], [2.315, 5.561, 18.1], [3.523, 6.543, 24.348], [2.957, 4.079, 21.728], [8.435, 5.201, 20.724], [0.376, 9.472, 18.624], [8.558, 9.269, 23.247], [9.902, 0.804, 22.691], [5.134, 2.894, 17.214], [8.915, 2.399, 24.926], [2.617, 2.918, 17.898], [1.851, 5.638, 22.314], [4.47, 1.289, 23.373], [0.717, 3.998, 18.024], [6.834, 2.039, 20.256], [8.192, 0.928, 23.807], [4.083, 0.525, 15.676], [10.24, 9.291, 21.959], [8.316, 4.055, 24.021], [7.723, 2.429, 17.79], [9.446, 10.037, 20.121], [7.32, 7.1, 18.729], [2.473, 7.671, 23.104], [1.469, 9.602, 22.852], [2.734, 1.459, 19.49], [4.014, 4.293, 18.447], [6.59, 10.156, 18.645], [9.231, 5.099, 14.232], [5.449, 0.89, 17.051], [1.141, 9.209, 16.077], [8.145, 3.118, 12.664], [4.554, 7.787, 19.142], [9.21, 4.7, 18.276], [7.461, 5.837, 15.998], [3.1, 7.083, 15.708], [7.635, 0.964, 13.002], [4.902, 5.385, 16.888], [1.172, 5.235, 13.478], [8.81, 1.366, 15.556], [7.892, 9.465, 12.557], [3.936, 9.153, 14.273], [4.136, 0.307, 18.49], [0.955, 8.538, 20.372], [1.877, 1.158, 15.978], [10.005, 7.68, 17.789], [0.549, 9.026, 13.976], [7.722, 8.46, 16.573]]}, "structure_after_r2SCAN": {"cell_angstrom": [10.5, 10.5, 30.0], "elements": "Si O O Si Si Si Si O O Si Si O Si O O O O O O Si O O Si O O O O Si O Si O Si O O O O O O Si O O O Si O Si O Si Si O Si O Si Si O O Si O O O O O O O Si O Si O O O O O O O O O O Hf O O O O O O Hf Hf O Hf Hf Hf Hf O Hf O O Hf Hf Hf O O O O O O Hf Hf O O O O O O O Hf O O Hf O O O O O Hf O Hf O O O O O O O Hf O Hf O Hf Hf O O O Hf O Hf Hf O O Zr O Pr O O O O O O O Pr Pr Pr O O Pr O Zr Pr", "tags": "111001111100101010001101100110101000101010111000011100101001101101110101111211211211111112111211211121221121112122111221211122121221121121112211111111111111111111111", "positions_angstrom": [[4.753, 6.551, 15.828], [5.169, 3.73, 12.624], [5.502, 7.964, 15.928], [3.596, 3.694, 6.414], [5.059, 10.08, 8.234], [7.911, 6.03, 14.343], [5.457, 5.361, 12.938], [10.254, 9.391, 11.95], [9.399, 9.709, 14.577], [2.044, 6.118, 12.415], [6.963, 6.134, 8.001], [6.933, 4.547, 8.292], [0.671, 10.208, 10.867], [4.485, 0.013, 5.024], [5.711, 6.555, 11.852], [4.47, 0.942, 7.538], [2.084, 9.434, 10.642], [0.477, 1.61, 7.681], [4.698, 9.013, 7.086], [1.615, 8.083, 6.873], [4.977, 5.922, 14.35], [10.167, 5.669, 9.177], [4.222, 6.594, 6.367], [3.475, 5.286, 12.346], [8.123, 3.687, 10.508], [10.227, 4.294, 7.023], [6.672, 10.283, 8.4], [3.69, 9.139, 10.795], [2.466, 2.832, 12.88], [5.058, 1.201, 6.02], [0.633, 5.067, 16.182], [3.952, 9.093, 5.622], [10.209, 10.403, 9.551], [4.401, 7.62, 5.086], [2.312, 8.982, 5.664], [0.42, 6.954, 6.8], [7.878, 7.586, 14.023], [8.428, 6.353, 7.299], [4.542, 3.666, 9.456], [5.656, 6.439, 7.109], [0.994, 1.2, 11.382], [4.059, 3.789, 7.962], [0.932, 2.487, 12.34], [3.475, 3.157, 10.576], [7.296, 3.283, 9.238], [4.502, 2.638, 5.57], [7.608, 0.792, 7.502], [0.862, 3.185, 7.498], [8.03, 2.126, 8.373], [5.292, 6.645, 10.293], [2.115, 7.624, 12.932], [0.669, 4.712, 10.075], [9.959, 5.845, 7.539], [2.048, 3.235, 6.398], [0.16, 7.117, 14.917], [10.395, 0.1, 7.935], [6.625, 6.992, 9.383], [1.39, 3.783, 8.925], [3.802, 5.15, 5.766], [4.41, 10.053, 9.67], [4.429, 9.384, 12.193], [8.996, 0.065, 7.072], [0.292, 3.672, 11.324], [3.622, 3.633, 12.104], [0.916, 9.347, 7.674], [0.22, 5.511, 14.685], [5.817, 2.701, 9.634], [4.03, 7.639, 10.21], [6.688, 1.162, 6.185], [1.482, 5.86, 10.911], [2.917, 7.122, 7.282], [4.804, 5.19, 9.884], [3.816, -0.163, 20.864], [1.452, 3.012, 20.094], [1.538, 0.252, 18.109], [6.669, -0.122, 24.905], [7.019, 4.089, 16.805], [9.394, 2.066, 19.907], [8.599, 5.654, 23.264], [2.048, 8.058, 18.247], [7.055, 5.142, 13.288], [9.863, 3.614, 22.523], [1.91, 10.434, 13.831], [7.82, 3.351, 19.624], [1.465, 7.105, 16.627], [7.574, 3.225, 15.211], [8.234, 0.476, 19.076], [5.703, 6.258, 20.041], [0.126, 1.964, 21.541], [5.196, 5.454, 23.774], [0.479, 5.521, 19.728], [5.54, 1.823, 21.902], [6.338, 8.025, 20.948], [3.509, 9.046, 23.732], [5.196, 9.295, 19.824], [10.212, 5.544, 21.936], [7.535, 7.232, 22.558], [3.794, 5.086, 20.084], [0.173, 2.472, 16.861], [9.315, 10.226, 17.557], [6.581, 4.456, 24.748], [6.101, 4.348, 19.053], [0.301, 7.155, 23.028], [5.429, 9.497, 23.714], [2.351, 6.75, 19.751], [6.117, 5.7, 21.95], [7.343, 2.321, 22.815], [9.053, 7.2, 21.072], [1.353, 0.439, 20.75], [10.448, 2.373, 13.602], [1.921, 2.117, 22.649], [3.388, 7.333, 21.381], [2.673, 0.189, 22.477], [5.994, 7.525, 23.884], [6.921, -0.031, 15.833], [9.061, 6.302, 19.156], [4.075, 2.45, 20.469], [6.314, -0.09, 22.097], [4.555, 3.741, 22.751], [2.388, 5.38, 17.948], [3.442, 6.186, 24.276], [2.888, 3.726, 21.66], [8.505, 4.86, 20.632], [0.382, 9.262, 18.721], [8.478, 8.912, 23.176], [9.822, 0.446, 22.62], [5.259, 2.896, 17.007], [8.834, 2.041, 24.854], [2.659, 2.736, 17.862], [1.77, 5.28, 22.242], [4.389, 0.932, 23.301], [0.802, 3.848, 18.08], [6.767, 1.69, 20.209], [8.111, 0.57, 23.735], [4.125, 0.529, 15.672], [10.153, 8.919, 21.938], [8.235, 3.697, 23.949], [7.623, 2.106, 17.75], [9.393, 9.741, 20.122], [7.222, 6.807, 18.695], [2.392, 7.313, 23.032], [1.388, 9.244, 22.78], [2.733, 1.182, 19.429], [4.094, 4.131, 18.225], [6.674, 9.826, 18.501], [9.283, 5.147, 14.061], [5.578, 0.869, 16.992], [1.525, 9.024, 15.849], [8.328, 3.205, 12.691], [4.467, 7.594, 19.113], [8.848, 4.457, 18.081], [7.563, 5.898, 15.913], [3.186, 6.925, 15.691], [7.811, 1.103, 13.187], [5.075, 5.403, 16.917], [1.264, 5.198, 13.513], [8.855, 1.329, 15.574], [7.963, 9.543, 12.686], [3.86, 9.111, 14.382], [4.314, 0.262, 18.472], [0.892, 8.101, 20.386], [1.9, 1.047, 15.947], [9.987, 7.549, 17.776], [0.618, 8.973, 13.918], [7.787, 8.405, 16.529]]}, "notes_on_the_results": {"known_limit": "Where our DFT code holds a lanthanide's 4f shell in the core, it uses pslibrary's PAW files with an added f projector. That projector was set by agreement with VASP, so a repeat in VASP isn't wholly independent. "}, "run_times": ["melt and quench of 2 cells with the learned potential PET-MAD, 64 runs (165 atoms): 2,134 to 5,197 s each on 4 vCPUs (AMD EPYC, Intel Xeon).", "r²SCAN relaxation in our DFT code, 128 runs (165 atoms): 143 to 984 s each on 16 vCPUs (AMD EPYC, Intel Xeon).", "HSE06 single point in our DFT code, 4 runs (165 atoms): 661 to 1,002 s each on 16 vCPUs (AMD EPYC, Intel Xeon)."]}